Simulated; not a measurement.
{"formula": "MgCo2SbO6", "space_group": "R3", "property": "surface energy and band edges", "of": {"face": "(1 0 -1 4)", "terminations": ["O, with O at 0.67 Å and O at 0.76 Å beneath it as cut", "O, with 2 O at 0.74 Å beneath it as cut"]}, "method": {"name": "r²SCAN+U (U = 2.3 eV on Co) on a slab", "program": "dft"}, "notes": ["The cut parts a slightly buckled plane of atoms, and a face that ends in the whole plane can have very different values.", "The cut breaks 10.6 Co–O (1.94 to 2.26 Å), 7.9 Mg–O (2.03 to 2.18 Å) and 2.6 Sb–O (2.00 Å) bonds per nm², for the two new faces together.", "The slab's two sides differ, so its energy and stress are their means, and any pair of numbers is in the order of the terminations.", "With a U, the d or f electrons at a face may have several states, and no other was sought.", "The slab is bare and stoichiometric. A learned potential (PET-OMat) chose its cut.", "The values leave out spin–orbit coupling.", "The remaining notes are on the crystal's structure and ground state.", "In our tests on oxides, the gap in r²SCAN with a U missed measured ones by 0.5 eV on average, and was about as often too wide as too narrow.", "r²SCAN+U can choose the wrong magnetic order, or give one to a crystal that really has none."], "caution": "Some of these results are doubtful; see the notes after them.", "values": {"mean_surface_energy_J_per_m2": null, "ionisation_energy_eV": null, "electron_affinity_eV": null}, "structure": {"cell": {"a": 5.066, "c": 13.924}, "sites": [["Mg", "3a", 0, 0, 0], ["Co", "3a", 0, 0, 0.2], ["Co", "3a", 0, 0, 0.7202], ["Sb", "3a", 0, 0, 0.5146], ["O", "9b", 0.0148, 0.305, 0.1126], ["O", "9b", 0.0342, 0.6883, 0.2702]], "relaxed_in": "r²SCAN+U (U = 2.3 eV on Co)", "starting_structure": "a calculated one from the Alexandria database", "slab": {"atoms": 60, "thickness_A": 16.4, "surface_cell": {"a": 5.07, "b": 7.47, "gamma": 90.0}}}, "ground_state": {"method": "r²SCAN+U", "program": "dft", "energy_above_hull_meV_per_atom": 33, "magnetic_order": "ferromagnetic"}, "notes_on_the_results": {"notes": ["As cut, the slab has an electric field inside, from a polar cut or from charge that passes between its sides, and it wasn't relaxed. Another termination of this face needn't have one. Such a field tilts a slab's levels, and makes its energy depend on its thickness. So its figures are unreliable, and none is given as a value."], "on_the_method": {"known_error": "None applies, since it gives no value."}}, "run_times": {"this_property": ["The learned potential PET-OMat, first guess at the structure, which DFT may not use (10 atoms): 8 s on 4 vCPUs (AMD EPYC).", "The learned potential PET-OMat, screening and relaxations of candidate slabs, 4 runs (at most 96 atoms): from 90 s (1 face) to 3.6 min (14 faces) on 16 vCPUs (AMD EPYC), summing to 8.7 min.", "r²SCAN+U single point, 9 runs (spin-polarised): from 42 s (50 atoms, 16 k-points, cell with vacuum) to 45 min (60 atoms, 88 k-points, cell with vacuum) on 16 vCPUs, summing to 95 min.", "r²SCAN+U single point, 4 runs (10 atoms, spin-polarised): from 35 s (96 k-points) to 62 s (108 k-points) on 4 vCPUs (Intel Xeon), summing to 3.2 min.", "r²SCAN+U single point (90 atoms, 55 k-points, spin-polarised, cell with vacuum): 37 min on 32 vCPUs (Intel Xeon).", "r²SCAN+U single point with band energies (10 atoms, 4×4×4 k-mesh, bands at 1 k-point, spin-polarised): 13 s on 4 vCPUs (Intel Xeon).", "HSE06 single point with band energies (10 atoms, 4×4×4 k-mesh, bands at 2 k-points, spin-polarised): 45 s on 16 vCPUs (AMD EPYC).", "Together these used 48 vCPU-hours.", "These runs were for 4 cuts of its faces together."]}}